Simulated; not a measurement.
{"formula": "Ca3V2O8", "space_group": "R-3m", "property": "refractive index and optical absorption", "method": {"name": "r²SCAN by independent particles, moved to HSE06's gap, without excitons, local fields, phonons or spin–orbit coupling", "program": "dft", "known_error": "In our tests on 54 crystals with direct gaps over 1.2 eV, it missed the refractive index measured below the gap by 3% on average, while Abbe numbers were about a quarter too high, and absorption near the edge was often only half the measured."}, "notes": ["The onsets share the error of HSE06's gap. In our tests on 35 oxides of early transition metals to which it gave over 4 eV, HSE06's gap was always wider than the measured one, mostly an edge of absorption, by 1.0 eV on average.", "Coordinates of k are in the reciprocal axes of the conventional cell.", "The remaining notes are on the crystal's structure and ground state.", "In our tests on thirteen oxides of pentavalent V, the gap in r²SCAN was from 13% narrower than the measured one to 30% wider, and more often wider."], "values": {"refractive_index_at_long_wavelengths": 1.99, "electronic_permittivity": 3.96, "refractive_index_at_589_nm": 2.04, "refractive_index_at_589_nm_by_polarisation": {"across c": 2.03, "along c": 2.06}, "birefringence_at_long_wavelengths": 0.032, "birefringence_at_589_nm": 0.033, "abbe_number": 30, "onset_of_direct_absorption_at_1_per_μm_eV": 5.28, "onset_above_band_gap_eV": 0.24, "onset_of_direct_absorption_at_10_per_μm_eV": 5.35, "direct_absorption_at_589_nm_per_μm": 0, "efficiency_of_an_ideal_solar_cell_0.5_μm_thick_by_direct_absorption_percent": 0.0}, "measured": ["Measured on Ca3(VO4)2 (R3c): refractive index 1.89 (single crystal, about 2% Nd).", "Measured on Ca3(VO4)2 (II, trigonal, R3c): refractive index 1.8277 (at 2720 nm, in the basal plane, 295 K).", "Measured on Ca3(VO4)2 (II, trigonal, R3c): refractive index 1.8704 (at 579.07 nm, along c, 295 K).", "Measured on Ca3(VO4)2 (R3c): refractive index 1.89 (single crystal).", "Measured on Ca3(VO4)2 (II, trigonal, R3c): refractive index 1.894 (at 579.07 nm, in the basal plane, 295 K).", "Measured on Ca3(VO4)2 (II, trigonal, R3c): refractive index 1.8437 (at 1529.53 nm, in the basal plane, 295 K).", "Measured on Ca3(VO4)2 (II, trigonal, R3c): refractive index 1.8084 (at 2720 nm, along c, 295 K)."], "structure": {"cell": {"a": 5.523, "c": 18.821}, "sites": [["Ca", "3a", 0, 0, 0], ["Ca", "6c", 0, 0, 0.1962], ["V", "6c", 0, 0, 0.4038], ["O", "6c", 0, 0, 0.3145], ["O", "18h", 0.1642, 0.8358, 0.1005]], "relaxed_in": "r²SCAN", "starting_structure": "a calculated one from the Materials Project"}, "ground_state": {"method": "r²SCAN", "program": "dft", "energy_above_hull_meV_per_atom": 2, "magnetic_order": "none"}, "notes_on_the_results": {"notes": ["Every transition is moved up by 1.20 eV, which makes the least direct gap 5.28 eV, as in HSE06. The band gap in HSE06 is 5.04 eV, and without phonons nothing is absorbed between the two.", "The transition across r²SCAN's least direct gap, at the zone-boundary point k = (0, 0, 1.5), is forbidden or nearly so: its Kane energy 2|p|²/m is under 0.01 eV. The first transition at that point whose mean Kane energy is 1 eV or more lies 0.29 eV higher. But absorption is strong just above that gap, so the transition across the least direct gap doesn't describe the edge.", "Some polarisation reaches 1 per μm at 5.28 eV, and at 5.41 eV all of them do, a spread of 0.12 eV. By axis, it is first reached at 5.28 eV across c and 5.41 eV along c.", "Up to 12 eV, the mean ε₂, smoothed, has peaks of 6.7 at 5.8 eV, 5.7 at 7.4 eV and 7.7 at 9.3 eV."]}, "run_times": {"this_property": ["HSE06 single point with band energies (13 atoms, 36 k-points, bands at 3 k-points): 12 s on 16 vCPUs (AMD EPYC).", "r²SCAN single point with independent-particle optics, 2 runs (13 atoms, 100 k-points): 8 s (1 k-point for the optics, 48 empty bands) and 4.9 min (63 empty bands) on 4 vCPUs (AMD EPYC).", "Together these used 23 vCPU-minutes."]}}